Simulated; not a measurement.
{"material": "amorphous SiO₂/largely crystalline HfO₂ with an oxide layer of 75% Dy and 25% Ge", "family": "dipole layers between amorphous silica and largely crystalline hafnia", "design": {"dopant": "Ge", "codopant": "Dy", "share": 75}, "added_cations_1e14_per_cm2": {"Dy": 5.44, "Ge": 1.81}, "method": "Learned potentials made this structure. NEP89 quenched the two films, and PET-MAD relaxed them, and then, with every mass set to 25 u, melted the middle of the stack at 5000 K, held it at 3200 K for 4.5 ps, cooled it to 1400 K in 9 ps and then to 100 K, and relaxed it. r²SCAN in our DFT code at 500 eV (PAW, Γ point, dipole correction) then relaxed it for up to 12 steps, towards 0.12 eV/Å. Atoms tagged 0 stayed where the potentials put them, and those tagged 2 moved as one body. The undoped stacks' and crystalline oxides' values were calculated beforehand in our DFT code, with the same PAW files. A threshold shift is the vacuum step of a blank, which is the same stack with a layer of HfO₂, less this stack's. The learned potential is poor for open 4f shells, so it melted Y in place of Dy, and only the DFT relaxation tells the two apart. There Dy is trivalent, with its 4f electrons held in the core, so their levels are left out of the gap.", "check_against_measurements": "This method missed its check: for six elements, differences between mean shifts were 0.32 V off, where 0.25 was allowed and predicting no change gives 0.44. That supports a large change's direction, and not its size. The other quantities are unchecked. Measured with Dy alone, in other stacks: about −0.25 V from a 1 nm cap, of which an unknown share reached the interface (Van Elshocht et al., Journal of Vacuum Science and Technology B 27, 209, 2009). No measured shift was compared for Ge.", "limits": "There is no silicon channel, gate metal or fixed charge, and the layer was put at the interface by hand. The potentials have no explicit long-range electrostatics. PET-MAD's energies favour large dipoles more than r²SCAN's do, so it probably exaggerates differences between layers. The slab's free faces can set its gap. The melt's height is fixed by an assumed volume for each oxide, which the added thickness mostly repeats.", "note": "This is one small glass. Its step scatters from glass to glass by 0.6 to 1.2 V, depending on the layer, so only the mean of many is a prediction. A state's shares are as our DFT code divides it among the atoms, and another division would give other shares.", "caution": "Some of these results are doubtful; see the notes after them.", "zero_of_the_shifts": "The blank only adds HfO₂ to HfO₂, which should shift nothing, yet its vacuum step lies 0.26 ± 0.05 V from that of the stack with no layer, for an unknown cause. So the zero of these shifts is unsure by about that much, and those from the blank were mostly more negative than the measured ones.", "threshold_shift_of_all_cells_V": {"mean": -0.312, "standard_error": 0.073, "cells": 125, "mean_from_the_stack_with_no_layer": -0.043}, "r2SCAN": {"vacuum_step_hafnia_less_silica_eV": -0.975, "slab_gap_eV": 3.7, "highest_filled_state_shares": {"Si": 0.0, "O": 0.95, "Hf": 0.02, "Dy": 0.02, "Ge": 0.01}, "lowest_empty_state_shares": {"Si": 0.0, "O": 0.39, "Hf": 0.61, "Dy": 0.0, "Ge": 0.0}, "threshold_shift_V": -0.185, "largest_force_left_eV_per_angstrom": 0.073, "dopants": {"Dy": {"effective_coordination_number": 5.21, "oxygen_bond_angstrom": 2.251, "share_of_its_oxygens_on_Si": 0.34, "share_of_its_oxygens_on_Hf": 0.66}, "Ge": {"effective_coordination_number": 3.94, "oxygen_bond_angstrom": 1.752, "share_of_its_oxygens_on_Si": 0.25, "share_of_its_oxygens_on_Hf": 0.5}}, "Si_O_Si_bridges": 41, "oxygens_on_one_Si": 13, "O_O_bonds": 0}, "structure_from_the_learned_potentials": {"cell_angstrom": [10.5, 10.5, 30.0], "elements": "Si Si O O Si O Si O Si Si O O O O O O Si O O Si O O Si O O O O O Si O O O O Si O O Si Si O O Si O Si Si O O Si Si O O O O O O Si O O O O O O O Si O O Si O Si Si O O Si O O O O O O Hf O Hf O O O Hf O O O O O O O Hf O O Hf O O O Hf O Hf Hf Hf Hf O Hf O Hf Hf O Hf O O O O O Hf O O Hf Hf O O Hf Hf O O O O O O O O O Hf Hf O O O Hf O Hf Hf O O O O Dy O Dy O Dy O O O Dy Dy O Ge O O Ge O Dy", "tags": "010100001110000111011110010011111110011000011100010101100011100111101110222111122111211111221222111121221221211221212112212121111211122211211112111111111111111111111", "positions_angstrom": [[4.026, 0.804, 6.355], [8.291, 1.922, 12.17], [7.85, 9.579, 5.509], [6.608, 7.454, 9.948], [6.425, 9.243, 6.267], [7.815, 1.216, 8.723], [9.622, 6.257, 6.184], [5.628, 2.714, 9.002], [2.657, 7.778, 9.44], [2.523, 2.527, 11.125], [9.69, 4.705, 12.496], [0.784, 2.546, 5.664], [5.471, 4.987, 5.715], [0.204, 5.222, 5.484], [9.85, 6.064, 7.803], [4.173, 7.348, 8.759], [6.658, 1.764, 9.751], [2.151, 9.336, 9.152], [6.724, 6.075, 7.776], [5.645, 6.581, 8.981], [10.223, 4.481, 9.882], [3.59, 3.504, 10.4], [10.313, 3.77, 11.339], [9.876, 7.841, 5.837], [8.093, 5.905, 5.675], [4.852, 10.229, 15.92], [2.8, 4.302, 5.603], [1.184, 4.244, 7.677], [6.752, 7.569, 11.537], [5.948, 0.415, 10.357], [1.571, 6.508, 9.125], [1.949, 1.617, 9.861], [7.548, 0.918, 16.812], [4.643, 3.957, 9.304], [5.386, 5.252, 9.88], [3.598, 0.368, 7.888], [8.024, 10.09, 8.632], [2.808, 7.846, 12.647], [6.334, 6.265, 12.383], [4.524, 2.376, 6.199], [1.084, 0.961, 5.967], [5.212, 10.276, 5.883], [9.383, 9.387, 6.079], [8.899, 9.388, 11.623], [9.708, 2.242, 11.434], [2.999, 1.62, 12.289], [1.238, 4.073, 6.065], [2.177, 0.593, 8.677], [4.113, 4.438, 7.856], [1.234, 7.517, 13.104], [6.049, 7.687, 5.868], [2.91, 7.704, 11.047], [2.629, 0.649, 5.487], [8.667, 9.586, 10.05], [6.128, 10.453, 11.907], [6.734, 9.429, 7.869], [9.28, 9.691, 7.684], [1.032, 0.646, 7.555], [7.226, 2.52, 11.082], [1.404, 3.636, 11.638], [8.274, 7.944, 11.951], [10.432, 10.447, 5.386], [4.257, 4.004, 6.298], [7.928, 0.211, 12.143], [1.75, 3.346, 14.425], [0.187, 8.572, 13.871], [10.189, 9.492, 12.557], [0.467, 5.274, 8.697], [2.039, 2.794, 15.875], [5.889, 8.873, 11.976], [0.838, 9.526, 14.968], [6.55, 6.152, 6.182], [5.442, 9.814, 23.802], [7.908, 8.395, 22.46], [2.892, 9.938, 23.916], [5.646, 4.807, 14.346], [8.391, 8.546, 19.627], [0.168, 1.241, 21.871], [5.34, 4.174, 16.252], [10.415, 9.965, 23.958], [9.744, 1.391, 23.606], [1.396, 6.64, 20.257], [0.059, 8.098, 21.879], [7.216, 3.231, 19.952], [9.51, 4.728, 23.473], [0.766, 9.739, 20.261], [0.963, 3.092, 17.041], [8.188, 6.264, 17.409], [6.634, 8.994, 17.796], [1.287, 2.883, 20.105], [3.003, 6.595, 23.843], [7.932, 4.543, 22.289], [5.905, 1.869, 19.967], [0.507, 3.054, 23.752], [8.376, 6.421, 23.933], [6.663, 9.999, 22.232], [5.127, 1.574, 18.114], [5.611, 0.837, 13.053], [5.246, 5.147, 21.789], [2.505, 6.418, 17.304], [5.471, 1.339, 21.997], [6.282, 8.237, 19.65], [4.147, 8.277, 23.354], [1.836, 3.05, 22.226], [8.488, 9.986, 18.046], [2.659, 8.304, 21.94], [1.548, 10.001, 22.309], [10.15, 8.681, 17.644], [4.198, 1.091, 23.606], [0.267, 1.053, 19.614], [9.495, 3.829, 18.594], [9.569, 8.07, 23.51], [0.316, 6.481, 23.814], [5.472, 8.238, 21.662], [2.737, 4.842, 21.999], [8.808, 0.748, 19.525], [5.724, 1.781, 24.614], [4.649, 5.276, 19.78], [6.299, 10.259, 20.243], [8.594, 3.001, 24.314], [6.873, 6.369, 22.416], [0.518, 4.829, 19.622], [7.982, 0.911, 22.885], [1.373, 6.243, 15.708], [4.266, 4.978, 23.508], [9.824, 6.586, 16.369], [9.673, 4.843, 15.302], [2.782, 4.964, 18.862], [9.345, 6.006, 20.018], [3.423, 3.055, 23.677], [7.36, 3.85, 16.217], [4.644, 7.222, 18.921], [0.481, 6.274, 18.064], [5.495, 6.807, 23.79], [2.677, 1.186, 22.085], [1.63, 6.505, 22.245], [7.838, 4.998, 18.955], [0.265, 4.691, 21.802], [5.955, 4.334, 24.294], [4.355, 3.144, 20.145], [1.358, 10.064, 16.857], [10.154, 0.7, 17.399], [10.3, 7.838, 19.637], [6.784, 2.848, 23.375], [5.89, 7.63, 14.736], [2.271, 1.155, 15.808], [3.52, 6.459, 13.253], [4.22, 6.031, 16.351], [5.003, 8.185, 16.601], [3.382, 3.473, 16.548], [2.991, 2.596, 18.539], [9.597, 7.623, 14.605], [0.997, 5.208, 13.837], [3.316, 9.166, 13.324], [1.977, 0.684, 18.495], [8.198, 2.483, 13.638], [9.239, 2.751, 16.686], [3.728, 0.661, 14.05], [5.297, 2.272, 15.414], [5.197, 6.403, 13.792], [2.627, 8.429, 17.17], [6.754, 6.304, 20.238], [5.808, 1.043, 16.528], [5.762, 4.694, 18.256], [7.893, 4.56, 14.053]]}, "structure_after_r2SCAN": {"cell_angstrom": [10.5, 10.5, 30.0], "elements": "Si Si O O Si O Si O Si Si O O O O O O Si O O Si O O Si O O O O O Si O O O O Si O O Si Si O O Si O Si Si O O Si Si O O O O O O Si O O O O O O O Si O O Si O Si Si O O Si O O O O O O Hf O Hf O O O Hf O O O O O O O Hf O O Hf O O O Hf O Hf Hf Hf Hf O Hf O Hf Hf O Hf O O O O O Hf O O Hf Hf O O Hf Hf O O O O O O O O O Hf Hf O O O Hf O Hf Hf O O O O Dy O Dy O Dy O O O Dy Dy O Ge O O Ge O Dy", "tags": "010100001110000111011110010011111110011000011100010101100011100111101110222111122111211111221222111121221221211221212112212121111211122211211112111111111111111111111", "positions_angstrom": [[4.026, 0.804, 6.355], [8.286, 1.926, 12.172], [7.85, 9.579, 5.509], [6.6, 7.464, 9.959], [6.425, 9.243, 6.267], [7.815, 1.216, 8.723], [9.622, 6.257, 6.184], [5.628, 2.714, 9.002], [2.652, 7.782, 9.434], [2.5, 2.555, 11.097], [9.64, 4.7, 12.475], [0.784, 2.546, 5.664], [5.471, 4.987, 5.715], [0.204, 5.222, 5.484], [9.85, 6.064, 7.803], [4.172, 7.345, 8.765], [6.656, 1.763, 9.755], [2.15, 9.345, 9.148], [6.724, 6.075, 7.776], [5.647, 6.583, 8.989], [10.203, 4.481, 9.868], [3.569, 3.535, 10.383], [10.288, 3.772, 11.327], [9.876, 7.841, 5.837], [8.093, 5.905, 5.675], [4.756, 10.244, 15.867], [2.8, 4.302, 5.603], [1.184, 4.244, 7.677], [6.744, 7.585, 11.549], [5.934, 0.43, 10.377], [1.568, 6.508, 9.122], [1.936, 1.644, 9.83], [7.422, 0.931, 16.798], [4.648, 3.962, 9.304], [5.403, 5.248, 9.88], [3.598, 0.368, 7.888], [8.024, 10.09, 8.632], [2.781, 7.871, 12.637], [6.327, 6.284, 12.398], [4.524, 2.376, 6.199], [1.084, 0.961, 5.967], [5.212, 10.276, 5.883], [9.383, 9.387, 6.079], [8.873, 9.41, 11.631], [9.698, 2.235, 11.425], [2.974, 1.635, 12.251], [1.238, 4.073, 6.065], [2.177, 0.593, 8.677], [4.113, 4.438, 7.856], [1.207, 7.557, 13.103], [6.049, 7.687, 5.868], [2.891, 7.722, 11.041], [2.629, 0.649, 5.487], [8.657, 9.606, 10.057], [6.091, 10.47, 11.933], [6.734, 9.429, 7.869], [9.28, 9.691, 7.684], [1.032, 0.646, 7.555], [7.222, 2.526, 11.086], [1.378, 3.649, 11.619], [8.268, 7.961, 11.955], [10.432, 10.447, 5.386], [4.257, 4.004, 6.298], [7.894, 0.224, 12.16], [1.718, 3.389, 14.407], [0.172, 8.63, 13.861], [10.174, 9.541, 12.542], [0.467, 5.274, 8.697], [1.954, 2.845, 15.872], [5.884, 8.886, 11.993], [0.828, 9.615, 14.928], [6.55, 6.152, 6.182], [5.229, 9.771, 23.802], [7.694, 8.352, 22.459], [2.679, 9.894, 23.915], [5.557, 4.806, 14.314], [8.227, 8.514, 19.58], [-0.038, 1.216, 21.869], [5.228, 4.208, 16.228], [10.202, 9.922, 23.958], [9.53, 1.348, 23.605], [1.224, 6.614, 20.254], [-0.164, 8.041, 21.872], [7.036, 3.212, 19.939], [9.297, 4.685, 23.472], [0.562, 9.708, 20.269], [0.844, 3.136, 17.008], [8.094, 6.264, 17.395], [6.462, 9.013, 17.799], [1.127, 2.86, 20.09], [2.79, 6.552, 23.843], [7.718, 4.5, 22.288], [5.746, 1.834, 19.966], [0.294, 3.011, 23.752], [8.163, 6.377, 23.933], [6.45, 9.956, 22.232], [4.978, 1.537, 18.107], [5.548, 0.841, 13.076], [5.04, 5.116, 21.785], [2.412, 6.433, 17.325], [5.258, 1.295, 21.996], [6.113, 8.21, 19.636], [3.934, 8.234, 23.354], [1.623, 3.007, 22.226], [8.338, 9.972, 18.024], [2.446, 8.261, 21.939], [1.335, 9.957, 22.309], [10.03, 8.683, 17.615], [3.985, 1.048, 23.606], [0.094, 1.041, 19.621], [9.34, 3.794, 18.573], [9.356, 8.027, 23.51], [0.103, 6.437, 23.814], [5.257, 8.203, 21.646], [2.524, 4.799, 21.998], [8.636, 0.724, 19.503], [5.511, 1.738, 24.614], [4.518, 5.23, 19.766], [6.129, 10.226, 20.242], [8.381, 2.957, 24.314], [6.66, 6.326, 22.416], [0.367, 4.804, 19.605], [7.769, 0.867, 22.884], [1.284, 6.283, 15.715], [4.053, 4.935, 23.508], [9.737, 6.62, 16.364], [9.587, 4.89, 15.262], [2.649, 4.947, 18.864], [9.19, 5.978, 19.985], [3.21, 3.012, 23.677], [7.268, 3.869, 16.168], [4.487, 7.187, 18.877], [0.369, 6.263, 18.048], [5.282, 6.764, 23.79], [2.464, 1.143, 22.085], [1.417, 6.461, 22.245], [7.702, 4.984, 18.927], [0.056, 4.649, 21.788], [5.742, 4.29, 24.294], [4.21, 3.118, 20.125], [1.244, 10.085, 16.87], [10.02, 0.704, 17.398], [10.138, 7.817, 19.628], [6.571, 2.805, 23.374], [5.858, 7.614, 14.766], [2.21, 1.208, 15.874], [3.494, 6.49, 13.234], [4.101, 6.057, 16.312], [4.869, 8.215, 16.566], [3.275, 3.532, 16.575], [2.849, 2.569, 18.52], [9.577, 7.696, 14.602], [0.903, 5.245, 13.852], [3.296, 9.19, 13.311], [1.817, 0.66, 18.537], [8.194, 2.479, 13.643], [9.132, 2.744, 16.66], [3.627, 0.694, 14.047], [5.173, 2.303, 15.422], [5.16, 6.419, 13.783], [2.512, 8.452, 17.159], [6.582, 6.271, 20.224], [5.682, 1.056, 16.517], [5.642, 4.688, 18.222], [7.811, 4.546, 14.035]]}, "notes_on_the_results": {"known_limit": "Where our DFT code holds a lanthanide's 4f shell in the core, it uses pslibrary's PAW files with an added f projector. That projector was set by agreement with VASP, so a repeat in VASP isn't wholly independent. "}, "run_times": ["melt and quench of 2 cells with the learned potential PET-MAD, 64 runs (165 atoms): 2,456 to 5,057 s each on 4 vCPUs (AMD EPYC, Intel Xeon).", "r²SCAN relaxation in our DFT code, 128 runs (165 atoms): 150 to 1,393 s each on 16 vCPUs (AMD EPYC, Intel Xeon).", "HSE06 single point in our DFT code, 3 runs (165 atoms): 461 to 1,679 s each on 16 vCPUs (AMD EPYC, Intel Xeon)."]}